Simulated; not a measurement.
{"formula": "BaTe4O9", "space_group": "C2/c", "property": "relaxed structure and ground state", "method": {"name": "r²SCAN+D4", "program": "dft", "in_general": "The crystal is relaxed with density functional theory in a plane-wave PAW code, using r²SCAN+D4, with spin. That is r²SCAN, a meta-GGA functional, with the D4 correction for dispersion forces. DFT starts from a learned potential's guess (PET-MAD or PET-OMat) where that lies near the starting structure, and from the starting structure too where the guess goes far. A few collinear magnetic orders are tried wherever a moment survives, and the relaxation keeps the starting symmetry unless such an order lowers it. All this is at 0 K, for perfectly ordered crystals, without zero-point energy, spin–orbit coupling or a Hubbard U. D4 adds an attraction between pairs of atoms, whose strength goes by their elements, their numbers of neighbours and their estimated charges, and a term for triples. For many elements the pairs' strength can change abruptly with the number of neighbours, which put steps of up to 40 meV per atom in the energies of their measured crystals as we scaled the cells. Such steps turned up with Be, Na, Mg, K, Ca, Cr, Mn, Fe, Co, Ni, Rb, Sr, Tc, Ru, Pd, In, Sn, Cs, Ba, Eu, Re, Os, Tl and Pb, though seldom with some of them. Smaller ones, of up to about 7 meV per atom, also turned up with some of the other elements, most often Mo and W."}, "notes": ["The dispersion term of r²SCAN+D4 can change abruptly with an atom's number of neighbours. As we scaled measured crystals' cells, this put steps of up to 10 meV per atom in the energies of some with Ba. We didn't check this crystal or its elements' references for such a step. One could make its cell and energy wrong."], "structure": {"cell": {"a": 19.475, "b": 4.51, "c": 23.194, "beta": 113.12}, "sites": [["Ba", "8f", 0.2091, 0.2179, 0.1599], ["Te", "8f", 0.0374, 0.3224, 0.6521], ["Te", "8f", 0.0835, 0.3431, 0.5095], ["Te", "8f", 0.111, 0.1737, 0.2811], ["Te", "8f", 0.1973, 0.0112, 0.4495], ["O", "8f", 0.0069, 0.4935, 0.0565], ["O", "8f", 0.0577, 0.2802, 0.1819], ["O", "8f", 0.0877, 0.217, 0.7457], ["O", "8f", 0.112, 0.2567, 0.4347], ["O", "8f", 0.1254, 0.2625, 0.6417], ["O", "8f", 0.1372, 0.3123, 0.0322], ["O", "8f", 0.1659, 0.072, 0.8602], ["O", "8f", 0.2022, 0.2357, 0.2762], ["O", "8f", 0.2384, 0.1768, 0.5517]], "relaxed_in": "r²SCAN+D4", "starting_structure": "a measured one from the Crystallography Open Database", "before_relaxation": {"space_group": "C2/c", "cell": {"a": 19.535, "b": 4.51, "c": 23.302, "beta": 112.96}, "sites": [["Ba", "8f", 0.2089, 0.2107, 0.1594], ["Te", "8f", 0.0375, 0.3275, 0.6524], ["Te", "8f", 0.0836, 0.3452, 0.5083], ["Te", "8f", 0.1106, 0.1676, 0.2807], ["Te", "8f", 0.1973, 0.0111, 0.4479], ["O", "8f", 0.006, 0.4947, 0.0564], ["O", "8f", 0.0568, 0.2752, 0.182], ["O", "8f", 0.0871, 0.2217, 0.7457], ["O", "8f", 0.112, 0.2554, 0.4341], ["O", "8f", 0.125, 0.2687, 0.6415], ["O", "8f", 0.1365, 0.3125, 0.0308], ["O", "8f", 0.1646, 0.0807, 0.8602], ["O", "8f", 0.2016, 0.2295, 0.2758], ["O", "8f", 0.2388, 0.1763, 0.5533]]}}, "values": {"volume_Å3_per_atom": 16.73, "density_g_per_cm3": 5.61, "formation_energy_eV_per_atom": -1.495, "band_gap_eV": 3.51, "least_direct_gap_eV": 3.62, "magnetic_order": "none"}, "measured": ["Measured at an unlisted temperature: a = 19.535 Å, b = 4.510 Å, c = 23.302 Å and β = 112.96° (Johnston and Harrison, Journal of the American Chemical Society, 2002; COD 4114761). The relaxed volume is 0.9% smaller. In the measured cell, the relaxed fractional coordinates put every atom within 0.05 Å of its measured place."], "notes_on_the_results": {"notes": ["Relaxed BaTe₄O₉: space group C2/c, 56 atoms in the primitive cell, 16.73 Å³ per atom, 5.61 g/cm³", "Neighbours: Ba has 9 O at 2.64 to 3.31 Å [1 more O at 3.71 Å]. Te1 and Te2 have 4 O at 1.83 to 2.29 Å. Te3 has 4 O at 1.85 to 2.17 Å. Te4 has 4 O (3 at 1.89 to 1.95 and 1 at 2.31 Å). O1 has 3 Te (1 at 1.95, 1 at 2.22 and 1 at 2.29 Å). O2 and O9 have 2 Te (1 at 1.89 to 1.91 and 1 at 2.17 to 2.31 Å) (101 to 122° apart) and 1 Ba at 3.20 to 3.31 Å. O3 and O4 have 2 Te at 1.91 to 2.06 Å (117 to 127° apart). O5 has 1 Te at 1.84 Å and 2 Ba at 2.64 and 2.79 Å. O6 has 1 Te at 1.83 Å and 1 Ba at 2.77 Å. O7 has 2 Te at 1.95 and 2.05 Å (133° apart) and 1 Ba at 2.82 Å. O8 has 1 Te at 1.85 Å and 3 Ba (1 at 2.75, 1 at 2.81 and 1 at 2.94 Å).", "Formation energy: −1.495 eV per atom, from bcc Ba (space group Im-3m), trigonal Te (space group P3_121) and O₂ molecules.", "Magnetism: no moments survive from a start with parallel spins.", "Band gap (r²SCAN+D4): 3.51 eV, indirect, from the zone-boundary point k = (0.5, 0.5, 0) to the zone-boundary point k = (1, 0, 0). The least direct gap is 3.62 eV, at the zone-boundary point k = (0.5, 0.5, 0). Here k is in the reciprocal axes of the conventional cell."]}, "run_times": {"this_calculation": ["The learned potential PET-MAD, first guess at the structure, which DFT may not use (56 atoms): 16 s on 4 vCPUs (AMD EPYC).", "r²SCAN+D4 single point, 2 runs (56 atoms): 33 s (12 k-points, spin-polarised) and 64 s (60 k-points) on 16 vCPUs.", "r²SCAN+D4 relaxation (56 atoms, 12 k-points, 9 steps): 39 s on 16 vCPUs (Intel Xeon).", "r²SCAN+D4 single point with band energies, 2 runs (56 atoms, 12 k-points): 29 s (bands at 37 k-points) and 45 s (bands at 40 k-points) on 16 vCPUs.", "Together these used 57 vCPU-minutes."]}}